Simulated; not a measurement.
{"material": "amorphous Sb₅₈Se₂₇S₁₅", "family": "infrared chalcogenide glasses", "design": {"base": "Sb", "second": "S", "second_percent": 15, "third": "Se", "third_percent": 27, "fourth": null, "fourth_percent": 0}, "nominal_atomic_percent": {"S": 15.0, "Sb": 58.0, "Se": 27.0}, "method": "One cell of this glass, which learned potentials quenched from the melt and DFT then relaxed. One cell's values scatter about the glass's. The melts were cooled under a load, which was chosen to bring six trial glasses near their measured densities. So fast a quench leaves more disorder than a real glass has, and the composition may really crystallise or unmix. VASP then calculated the cells in r²SCAN+rVV10 at one k-point, without spin. A cell counts as relaxed if no force is over 0.15 eV/Å. A learned potential proposes how the ions follow a strain or a field, and directions in which it slides are pinned. That can leave one cell's modulus a fifth too high. The moduli are Voigt's averages, an upper bound. Neighbours are counted within 0.4 Å of the sum of their covalent radii but not across four-membered rings, and their means are over the atoms. The mean bond length averages each kind of bond's median. The formation energy is from the elements' crystals and molecules, whose runs had their own cutoff and k-meshes, with no correction. The electrons' responses are plain r²SCAN's. The spectrum is of independent electrons on a finer mesh, with the empty bands raised by HSE06's shift. Tauc's line is fitted where α is 100,000 to 400,000 per cm. The index is at 1550 nm, from that spectrum alone. The index leaves out the defects' absorption, below the Tauc gap or under 0.25 eV in r²SCAN. A nearly gapless cell's index can be a fifth from the others'.", "check_against_measurements": {"summary": "Against measurements on chalcogenide films and glasses, this method's mean error, and its root-mean-square error in a change, were: density 3% low and 4% (32 cases, and 1 with no value); Young's modulus 14% low and 20% (32 cases); index 7% high and 11% (18 cases); dielectric constant κ 4% high and 24% (8 cases, and 2 with no value); Tauc gap 22% low and 29% (27 cases). Over amorphous materials of all sorts, they were 1% high and 2% for 50 bond lengths, and 1% high and 13% for 53 coordination numbers. Between like materials the Tauc gap did no better than predicting no change. There were too few cases to judge dielectric constant κ. No formation energy or thermal conductivity was compared.", "properties": {"density": {"bar": "met", "least_change_taken_as_resolved": "10%"}, "Young's modulus": {"bar": "missed, with an error in a change of 20%, against a bar of 13% and 44% for predicting no change", "least_change_taken_as_resolved": "22%"}, "refractive index": {"bar": "missed, with an error in a change of 11%, against a bar of 3.5% and 22% for predicting no change", "least_change_taken_as_resolved": "13%"}, "mean bond length": {"bar": "missed, with an error in a change of 2.7% among films, against a bar of 2% and 22% for predicting no change", "least_change_taken_as_resolved": "4%"}, "mean coordination number": {"bar": "missed, with an error in a change of 13% (15% among films), against a bar of 10% and 69% for predicting no change", "least_change_taken_as_resolved": "17%"}}, "failed": {"Tauc gap, between like materials": "an error in a change of 29%, against a bar of 9% and 24% for predicting no change"}}, "atoms_in_the_cell": {"S": 15, "Sb": 58, "Se": 27}, "density_g_per_cm3": 5.395, "youngs_modulus_gpa": 24.608, "mean_coordination": 2.76, "mean_bond_length_angstrom": 2.719, "formation_energy_ev_per_atom": -0.088, "refractive_index": 4.454, "tauc_gap_ev": 0.757, "bulk_modulus_gpa": 19.286, "shear_modulus_gpa": 9.558, "electronic_dielectric_constant": 17.054, "hse06_gap_between_levels_at_gamma_ev": 0.774, "failures": [], "structure_from_the_learned_potential": {"cubic_cell_side_angstrom": 14.208, "positions_angstrom": {"S": [[5.205, 9.353, 4.77], [8.285, 9.451, 10.198], [0.591, 5.213, 1.753], [7.666, 13.116, 10.34], [13.693, 0.026, 12.105], [4.782, 3.034, 0.694], [6.326, 11.634, 2.229], [4.684, 0.404, 2.931], [9.987, 7.158, 2.633], [8.05, 1.889, 9.403], [8.428, 0.087, 2.99], [4.14, 12.678, 6.928], [1.827, 10.955, 3.345], [2.669, 7.945, 6.852], [10.255, 10.801, 2.273]], "Sb": [[2.556, 3.988, 7.405], [14.073, 11.042, 11.641], [0.165, 2.174, 10.982], [5.031, 5.505, 0.212], [6.555, 13.942, 1.401], [6.621, 10.949, 11.63], [8.72, 2.191, 5.103], [12.982, 8.59, 1.507], [12.619, 11.784, 5.393], [12.741, 1.644, 0.419], [14.109, 5.483, 4.074], [10.341, 3.202, 11.528], [6.713, 0.23, 8.09], [1.171, 10.939, 5.72], [2.517, 2.214, 12.642], [3.461, 12.362, 9.293], [3.183, 8.578, 3.026], [4.987, 2.869, 3.14], [8.852, 2.787, 1.151], [1.295, 1.986, 1.087], [2.125, 13.659, 5.787], [9.215, 11.416, 8.138], [1.382, 7.481, 0.905], [0.705, 14.205, 8.262], [1.264, 5.185, 9.681], [2.431, 5.769, 13.061], [8.229, 7.293, 6.1], [4.709, 3.996, 9.961], [8.83, 10.545, 4.252], [4.173, 10.53, 0.955], [10.085, 5.574, 4.647], [12.783, 4.563, 8.802], [10.745, 9.771, 6.226], [2.107, 13.391, 1.07], [5.126, 8.278, 7.156], [2.463, 13.495, 12.43], [11.427, 3.295, 2.382], [7.287, 6.562, 11.322], [2.677, 5.561, 5.007], [11.357, 13.649, 11.416], [7.284, 12.858, 4.84], [10.354, 9.803, 11.557], [7.128, 8.252, 3.59], [12.267, 1.759, 5.299], [5.756, 8.723, 13.589], [1.577, 8.064, 9.153], [11.805, 7.505, 10.422], [8.416, 9.913, 0.71], [3.46, 8.258, 11.838], [0.038, 2.662, 7.184], [12.102, 13.068, 2.852], [6.608, 0.805, 11.555], [14.053, 11.453, 1.404], [13.073, 8.539, 8.063], [7.202, 3.987, 8.193], [12.885, 3.844, 12.795], [12.174, 13.843, 7.365], [11.223, 5.851, 0.948]], "Se": [[8.786, 5.855, 9.365], [4.711, 6.223, 2.696], [9.802, 3.706, 6.928], [11.399, 1.425, 9.719], [9.773, 8.162, 13.465], [5.022, 13.059, 12.899], [5.068, 6.829, 9.913], [1.945, 9.901, 13.548], [4.694, 10.178, 9.7], [6.261, 2.109, 6.124], [5.985, 5.864, 6.214], [13.55, 8.071, 3.991], [1.178, 11.23, 8.851], [12.602, 6.295, 6.847], [7.032, 10.886, 6.994], [8.023, 4.294, 3.586], [9.183, 13.713, 6.544], [12.273, 11.492, 13.567], [8.632, 11.893, 13.306], [2.611, 3.005, 4.171], [14.013, 0.489, 3.814], [6.448, 4.085, 11.931], [4.654, 1.182, 9.763], [13.833, 8.373, 11.808], [9.03, 4.97, 13.909], [12.21, 11.652, 9.761], [9.588, 1.271, 13.091]]}}, "structure_relaxed_by_dft": {"cubic_cell_side_angstrom": 14.387, "positions_angstrom": {"S": [[5.271, 9.386, 4.839], [8.077, 9.164, 10.362], [0.086, 5.728, 1.761], [8.01, 13.216, 10.427], [14.025, 14.326, 12.319], [4.921, 3.163, 0.793], [6.463, 11.816, 2.357], [4.489, 0.435, 2.718], [10.226, 7.097, 2.637], [8.278, 1.827, 9.58], [8.674, 0.005, 3.04], [4.101, 12.945, 7.262], [1.719, 11.38, 3.19], [2.534, 7.868, 6.755], [10.425, 10.658, 2.543]], "Sb": [[2.462, 3.892, 7.153], [14.366, 11.233, 11.499], [0.212, 2.087, 11.117], [5.16, 5.608, 0.096], [7.149, 13.739, 1.03], [6.673, 10.918, 11.685], [8.57, 2.182, 5.278], [13.057, 9.071, 1.626], [12.822, 11.866, 5.568], [13.284, 1.911, 0.574], [14.004, 5.926, 4.151], [10.569, 3.204, 11.834], [6.984, 0.07, 8.261], [1.256, 11.186, 5.66], [2.71, 2.33, 12.61], [3.246, 12.495, 9.543], [3.124, 8.574, 2.849], [4.74, 2.853, 3.224], [9.049, 2.755, 1.159], [1.624, 2.986, 1.023], [2.207, 13.926, 5.923], [9.349, 11.476, 8.207], [1.251, 7.811, 0.761], [0.635, 0.231, 8.272], [1.246, 5.052, 9.55], [2.508, 5.942, 13.254], [8.319, 7.287, 6.143], [4.487, 3.525, 10.48], [8.844, 10.579, 4.568], [4.124, 10.576, 0.872], [10.038, 5.535, 4.559], [12.866, 4.542, 8.857], [10.953, 9.85, 6.35], [2.29, 0.175, 1.562], [5.029, 8.28, 7.14], [2.786, 13.844, 13.099], [11.648, 3.409, 2.363], [7.375, 6.963, 11.36], [2.449, 5.831, 5.024], [11.67, 13.793, 11.601], [7.379, 13.01, 4.625], [10.545, 10.121, 11.753], [7.179, 8.331, 3.679], [12.199, 1.572, 5.328], [5.835, 8.826, 13.716], [1.552, 7.974, 9.173], [12.015, 7.756, 10.733], [8.589, 10.061, 0.908], [3.572, 8.336, 11.898], [14.222, 2.725, 7.068], [12.227, 13.062, 3.032], [7.024, 0.778, 11.695], [14.312, 11.687, 1.492], [13.201, 8.555, 8.215], [7.386, 4.001, 8.576], [13.208, 3.915, 12.918], [12.312, 13.981, 7.503], [11.39, 5.854, 0.812]], "Se": [[8.993, 5.813, 9.646], [4.694, 6.42, 2.543], [9.591, 3.798, 7.108], [11.625, 1.449, 9.958], [9.91, 8.445, 13.672], [5.277, 13.162, 13.174], [5.04, 6.784, 10.13], [2.075, 10.236, 13.649], [4.861, 10.492, 9.812], [6.238, 2.051, 6.374], [6.044, 5.953, 6.354], [13.754, 8.545, 4.104], [1.273, 11.001, 8.763], [12.58, 6.359, 6.972], [7.252, 10.688, 7.03], [7.966, 4.196, 3.585], [9.312, 13.747, 6.676], [12.436, 11.25, 13.379], [8.853, 12.255, 13.924], [2.185, 3.179, 3.777], [14.066, 0.46, 3.863], [6.411, 3.845, 12.079], [4.909, 0.885, 10.028], [14.272, 8.523, 11.744], [9.124, 4.924, 14.093], [12.414, 11.798, 9.81], [9.968, 1.202, 13.394]]}}, "run_times": ["melt and quench on a learned NEP in LAMMPS, and an anneal on PET-MAD-S 1.6, 6 runs (100 atoms): 786 to 1,435 s each on 4 vCPUs (AMD EPYC, Intel Xeon).", "r²SCAN+rVV10 relaxation in VASP, 6 runs (100 atoms): 879 to 2,560 s each on 16 vCPUs (AMD EPYC, Intel Xeon).", "r²SCAN response to a field in VASP, with no result, 3 runs: 355 to 14,422 s each on 16 vCPUs (AMD EPYC).", "r²SCAN+rVV10 elastic constants in VASP, 6 runs (100 atoms): 825 to 1,695 s each on 16 vCPUs (AMD EPYC).", "HSE06 levels in VASP, 4 runs (100 atoms): 159 to 236 s each on 16 vCPUs (AMD EPYC, Intel Xeon).", "r²SCAN optical spectrum in VASP, 4 runs (100 atoms): 378 to 780 s each on 16 vCPUs (AMD EPYC, Intel Xeon).", "r²SCAN response to a field in VASP (100 atoms): 3,726 s on 16 vCPUs (Intel Xeon).", "r²SCAN+rVV10 force constants in VASP (100 atoms): 733 s on 16 vCPUs (Intel Xeon)."]}